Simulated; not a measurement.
{"formula": "MgPtAu2O4", "space_group": "P2/m", "property": "electric field gradients and quadrupole couplings", "method": {"name": "r²SCAN", "program": "dft", "known_error": "These runs use's own PAW data, which differ from the ground state's."}, "notes": ["The gradients are for atoms at rest. Vzz is the tensor's principal value of largest size. A coupling is the size of eQVzz/h, for the isotope's tabulated quadrupole moment Q (Stone, IAEA, INDC(NDS)-0833, 2021). A site's number counts its element's sites in the structure's order.", "Spin–orbit coupling is left out, which can move the gradients at and beside Pt and Au. In our tests it moved some heavy elements' by next to nothing, and Bi's in Bi₂Se₃ by over half."], "caution": "Some of these results are doubtful; see the notes after them.", "values": {"sites": {"Mg": {"Vzz_1e21_V_per_m2": 1.65, "asymmetry": 0.23, "isotope": "25Mg", "quadrupole_coupling_size_MHz": 7.92, "highest_NQR_line_MHz": 2.35}, "Pt": {"Vzz_1e21_V_per_m2": null}, "Au1": {"Vzz_1e21_V_per_m2": -26.3, "asymmetry": 0.68, "Vzz_axis": "towards a neighbouring O", "isotope": "197Au", "quadrupole_coupling_size_MHz": 348, "highest_NQR_line_MHz": 187}, "Au2": {"Vzz_1e21_V_per_m2": -20.1, "asymmetry": 0.7, "Vzz_axis": "towards a neighbouring O", "isotope": "197Au", "quadrupole_coupling_size_MHz": 266, "highest_NQR_line_MHz": 143}, "O1": {"Vzz_1e21_V_per_m2": -12.0, "asymmetry": 0.03, "isotope": "17O", "quadrupole_coupling_size_MHz": 7.41, "highest_NQR_line_MHz": 2.22}, "O2": {"Vzz_1e21_V_per_m2": 11.6, "asymmetry": 0.92, "isotope": "17O", "quadrupole_coupling_size_MHz": 7.21, "highest_NQR_line_MHz": 1.93}}}, "structure": {"cell": {"a": 5.358, "b": 3.121, "c": 6.373, "beta": 106.46}, "sites": [["Mg", "1a", 0, 0, 0], ["Pt", "1e", 0.5, 0.5, 0], ["Au", "1f", 0, 0.5, 0.5], ["Au", "1g", 0.5, 0, 0.5], ["O", "2m", 0.3981, 0, 0.1625], ["O", "2n", 0.115, 0.5, 0.8354]], "relaxed_in": "r²SCAN", "starting_structure": "a calculated one, made by putting other elements into a structure from the Materials Project or the Crystallography Open Database and relaxing it with the learned potential PET-OMat"}, "ground_state": {"method": "r²SCAN", "program": "dft", "energy_above_hull_meV_per_atom": 0, "magnetic_order": "none"}, "notes_on_the_results": {"notes": ["In 10²¹ V/m², Vzz comes out as −18.0 (asymmetry 0.50) at Pt. That isn't given as a value, since it's what is left of large parts that cancel, on which our codes have disagreed.", "By Löwdin's projections in the DFT code, Au1's d orbitals hold 9.53 electrons, and dxy + dx²−y² − (dxz + dyz)/2 − dz² is +0.37, with z along the axis of Vzz; Au2's d orbitals hold 9.57 electrons, and dxy + dx²−y² − (dxz + dyz)/2 − dz² is +0.32, with z along the axis of Vzz. These counts move charge from anions to cations, so they compare only between sites with like neighbours, and to about 0.03 electron. A positive imbalance makes Vzz more positive, but uneven p orbitals, which aren't counted, often outweigh it.", "The gradient at Au1 and Au2 is less sure than the known error says. Those of linear gold(I) were 11 to 38% too small, and those of square-planar gold(III) up to 1.9 mm/s off, most of all where the measured one is near zero.", "Where the asymmetry is near 1, Vzz's sign and axis say little.", "The remaining notes are on the crystal's structure and ground state.", "In r²SCAN, a gap as narrow as this crystal's is often half the real one, or less."]}, "run_times": {"this_property": ["r²SCAN single point with electric field gradients (8 atoms, 360 k-points): 22 s on 4 vCPUs (Intel Xeon).", "r²SCAN single point (8 atoms, 360 k-points): 22 s on 4 vCPUs (AMD EPYC).", "Together these used 2.9 vCPU-minutes."]}}